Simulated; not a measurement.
{"formula": "Ca4MgSe5", "space_group": "R-3m", "property": "surface energy and band edges", "of": {"face": "(1 0 -1 4)", "termination": "Se (out of CaSe), with Ca (out of CaSe) at 0.67 Å, Se (out of CaSe) at 1.34 Å, Ca (out of CaSe) at 2.02 Å and MgSe at 2.69 Å beneath it as cut"}, "method": {"name": "r²SCAN+rVV10 on a slab, with HSE06 for the band edges that are marked so", "program": "dft", "known_error": "In our tests on ten faces, ionisation energies were on average 0.4 eV off in HSE06 and 0.8 in r²SCAN, and up to 1.1 and 1.7 too low (MgO), and seven faces' affinities 0.3 and 0.4 eV off on average, and up to 0.9 and 1.2; the surface energy is untested."}, "notes": ["The band edges are the crystal's own, and leave out the face's states in the gap.", "The cut isn't flat, but goes round some atoms.", "The cut breaks 11.1 Ca–Se (2.93 to 2.95 Å) and 5.6 Mg–Se (2.80 Å) bonds per nm², for the two new faces together.", "The slab is bare and stoichiometric. A learned potential (PET-OMat) chose its cut and starting positions, from which r²SCAN+rVV10 relaxed it, with its middle held. A reconstruction may have been missed.", "The remaining notes are on the crystal's structure and ground state.", "The gap in r²SCAN+rVV10 is typically 20 to 30% too narrow, by our tests."], "structure": {"cell": {"a": 4.114, "c": 50.422}, "sites": [["Ca", "6c", 0, 0, 0.2009], ["Ca", "6c", 0, 0, 0.3974], ["Mg", "3a", 0, 0, 0], ["Se", "3b", 0, 0, 0.5], ["Se", "6c", 0, 0, 0.0983], ["Se", "6c", 0, 0, 0.3038]], "relaxed_in": "r²SCAN+rVV10", "starting_structure": "a calculated one from the Alexandria database", "slab": {"atoms": 50, "thickness_A": 17.1, "surface_cell": {"a": 4.11, "b": 17.47, "gamma": 90.0}}}, "values": {"surface_energy_J_per_m2": 0.81, "ionisation_energy_eV": 5.92, "electron_affinity_eV": 3.44, "ionisation_energy_hse06_eV": 6.18, "electron_affinity_hse06_eV": 3.19, "gap_at_face_eV": 1.24, "filled_surface_states_above_valence_top_eV": 1.24, "tensile_surface_stress_averaged_over_directions_N_per_m": -0.1, "outer_atoms_move_out_from_slab_middle_A": {"Se": -0.59}}, "ground_state": {"method": "r²SCAN+rVV10", "program": "dft", "energy_above_hull_meV_per_atom": 14, "magnetic_order": "none"}, "run_times": {"this_property": ["The learned potential PET-OMat, first guess at the structure, which DFT may not use (10 atoms): 9 s on 4 vCPUs (AMD EPYC).", "The learned potential PET-OMat, screening and relaxations of candidate slabs, 3 runs (at most 128 atoms): from 54 s (1 face) to 2.7 min (14 faces) on 16 vCPUs (AMD EPYC), summing to 5.2 min.", "r²SCAN+rVV10 relaxation in a fixed cell, 8 runs (cell with vacuum): from 22 s (40 atoms, 4 k-points, 4 steps) to 2.4 min (120 atoms, 2 k-points, 5 steps) on 16 vCPUs (Intel Xeon), summing to 8.9 min.", "r²SCAN+rVV10 single point, 11 runs: from 8 s (40 atoms, 5 k-points, cell with vacuum) to 4.5 min (120 atoms, 6 k-points, cell with vacuum) on 16 vCPUs, summing to 13 min.", "r²SCAN+rVV10 single point, 4 runs: from 21 s (10 atoms, 45 k-points) to 40 s (40 atoms, 3 k-points, cell with vacuum) on 4 vCPUs (Intel Xeon), summing to 2.0 min.", "r²SCAN+rVV10 single point with band energies, 4 runs (cell with vacuum): from 90 s (50 atoms, 10 k-points, bands at 21 k-points) to 9.6 min (120 atoms, 6 k-points, bands at 11 k-points) on 16 vCPUs, summing to 17 min.", "r²SCAN+rVV10 single point with band energies, 2 runs (10 atoms, bands at 1 k-point): 5 s (49 k-points) and 7 s (25 k-points) on 4 vCPUs (Intel Xeon).", "HSE06 single point with band energies (10 atoms, 49 k-points, bands at 1 k-point): 18 s on 16 vCPUs (Intel Xeon).", "HSE06 single point, 4 runs (cell with vacuum): from 68 s (30 atoms, 3 k-points) to 7.0 min (80 atoms, 2 k-points) on 16 vCPUs (Intel Xeon), summing to 16 min.", "Together these used 16 vCPU-hours.", "These runs were for 4 cuts of its faces together."]}}